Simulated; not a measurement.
{"formula": "C15H13ClN2O2", "space_group": "P-1", "property": "spin–orbit splittings at the band edges", "method": {"name": "r²SCAN with spin–orbit coupling", "program": "dft", "known_error": "In our tests on 11 semiconductors with no atom heavier than tellurium, r²SCAN's split-off energies were typically 5% under the measured ones (in Carrier and Wei, arXiv:cond-mat/0403409), while its gaps are usually too narrow, and its spin splittings have had only one test against measurement (Sakano et al., arXiv:1205.3005)."}, "notes": ["The bands, and so the gap, were made self-consistent with spin–orbit coupling, with no atom moved.", "The crystal has an inversion, which with time reversal keeps every level twofold, so no band's spins are split.", "Coordinates of k are in the reciprocal axes of the conventional cell.", "The remaining notes are on the crystal's structure and ground state.", "In a crystal of molecules, the gap in r²SCAN+rVV10 was typically 35 to 45% narrower than by G₀W₀ in our tests."], "structure": {"cell": {"a": 4.967, "b": 10.791, "c": 12.515, "alpha": 106.13, "beta": 94.62, "gamma": 93.42}, "sites": [["C", "2i", 0.0063, 0.0921, 0.3886], ["C", "2i", 0.052, 0.0995, 0.8166], ["C", "2i", 0.0767, 0.1997, 0.9226], ["C", "2i", 0.1509, 0.0042, 0.2052], ["C", "2i", 0.1785, 0.0996, 0.3081], ["C", "2i", 0.1978, 0.0084, 0.6327], ["C", "2i", 0.2255, 0.1027, 0.7347], ["C", "2i", 0.2687, 0.6971, 0.3355], ["C", "2i", 0.3021, 0.6121, 0.2325], ["C", "2i", 0.3558, 0.4854, 0.6796], ["C", "2i", 0.387, 0.4006, 0.5762], ["C", "2i", 0.4249, 0.6909, 0.4308], ["C", "2i", 0.4728, 0.5697, 0.8884], ["C", "2i", 0.5017, 0.1143, 0.1408], ["C", "2i", 0.4917, 0.5201, 0.2231], ["H", "2i", 0.0341, 0.1656, 0.4687], ["H", "2i", 0.0954, 0.7912, 0.0276], ["H", "2i", 0.1099, 0.3871, 0.0869], ["H", "2i", 0.1224, 0.7686, 0.3409], ["H", "2i", 0.184, 0.6171, 0.1572], ["H", "2i", 0.3342, 0.1789, 0.3252], ["H", "2i", 0.2672, 0.4084, 0.5025], ["H", "2i", 0.3323, 0.0139, 0.5698], ["H", "2i", 0.3811, 0.1824, 0.753], ["H", "2i", 0.3471, 0.8825, 0.7901], ["H", "2i", 0.4017, 0.2042, 0.1589], ["H", "2i", 0.3994, 0.7568, 0.5116], ["H", "2i", 0.4035, 0.8989, 0.9364], ["O", "2i", 0.2503, 0.587, 0.9238], ["O", "2i", 0.3059, 0.0061, 0.122], ["N", "2i", 0.2918, 0.3672, 0.0553], ["N", "2i", 0.2955, 0.276, 0.9554], ["Cl", "2i", 0.1347, 0.6054, 0.6828]], "relaxed_in": "r²SCAN+rVV10", "starting_structure": "a measured one from the Crystallography Open Database"}, "values": {"r²SCAN_gap_without_the_coupling_eV": 2.69, "r²SCAN_gap_with_the_coupling_eV": 2.69, "valence_top_at": "zone-boundary point k = (0, 0.5, 0)", "conduction_bottom_at": "zone-boundary point k = (0, 0.5, −0.5)", "valence_spin_splitting_meV": 0, "valence_spin_splitting_coefficient_α_eV_Å": 0, "conduction_spin_splitting_meV": 0, "conduction_spin_splitting_coefficient_α_eV_Å": 0}, "ground_state": {"method": "r²SCAN+rVV10", "program": "dft", "energy_above_hull_meV_per_atom": 284, "magnetic_order": "none"}, "notes_on_the_results": {"notes": ["Without the coupling, neither edge is a threefold level that lies clear of the other bands, so no split-off energy is given.", "The remaining notes are on the crystal's structure and ground state.", "Its volume ends 7% smaller and its cell's b ends 6% shorter than in the measured structure from which it began. The calculation leaves out thermal and zero-point expansion."]}, "run_times": {"this_property": ["r²SCAN single point, 2 runs (66 atoms): 13 s (16 k-points) and 16 s (72 k-points) on 16 vCPUs.", "r²SCAN single point with band energies, 3 runs (66 atoms, 16 k-points): from 15 s (bands at 15 k-points) to 36 s (bands at 67 k-points) on 16 vCPUs, summing to 78 s.", "r²SCAN+SOC single point with band energies (66 atoms, 16 k-points, with a search for the band edges over many further k-points): 44 s on 16 vCPUs (Intel Xeon).", "Together these used 40 vCPU-minutes."]}}